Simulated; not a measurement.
{"material": "Rh on CdTe(110)", "family": "semiconductors under one contact", "design": {"semiconductor": "CdTe", "face": "(110)", "contact": "Rh"}, "name": "Rh on CdTe(110)", "semiconductor": "CdTe", "semiconductor_face": "(110)", "contact": "Rh", "contact_structure": "fcc", "contact_space_group": "Fm-3m", "spin": "none, so any magnetic order is left out", "terminating_element": null, "segregated_element": null, "method": "Periodic cells of alternating semiconductor and contact, each with two interfaces and its own orientation of the contact, which takes the strain. The learned potential PET-MAD chose each cell's endings and arrangement. Our DFT code then relaxed all but the semiconductor's middle in r²SCAN (PAW, 480 eV). A barrier joins r²SCAN's Fermi level to the bulk's HSE06 band edges through the electrostatic potential in that middle, with spin–orbit coupling in the valence edge. It and the interface energy are means of the cell's two interfaces. The interface energy is against the bulk semiconductor and the strained contact, whose strain energy is the learned potential's, at the chemical potentials given, which are in the middle of any range that is left free, and against the pure element for any added atoms. That with no reservoir has each cell at the potentials that favour it least, of those that the two crystals allow. A relaxation has settled once its forces are under 0.12 eV/Å and the next step promises under 0.03 eV, or once they are under 0.35 eV/Å and two steps have gained under 0.03 eV.", "check_against_measurements": {"summary": "The calculated electron barriers were compared with 84 published values, for cleanly laid metals and a few silicides on 16 semiconductors, and their difference between two semiconductors under one contact was 0.42 eV off (root mean square), or 0.38 eV without two partly finished cases. Diamond, SiC, GaN and ZnO were then set aside, as their barriers had been 0.6 to 1.2 eV off in separate checks of changing the contact, and on the other eleven it was 0.30 eV off, against 0.58 eV for predicting none, with barriers that were 0.16 eV too low on average, and nearly 0.4 eV on ZnS, ZnTe and CdTe. The difference between two contacts on one III–V crystal was worse than predicting none, and so was that between two nitrides or other such compounds on Si or Ge. On Ge, counting a later comparison, six of the seven contacts that were calculated under 0.35 eV measure 0.49 to 0.60. The ordered alloys, InAs, GaSb, AlSb, AlP, BP, BAs, BeTe, CdSe, the polar faces of CdS, compound contacts on any of these but Si and Ge, hole barriers, interface energies and the effect of changing the face are unchecked.", "properties": {"electron barrier": {"bar": "missed, with an error in a change of 0.42 eV, against a bar of 0.40 and 1.50 for predicting no change, once two partly finished cases are counted", "least_change_taken_as_resolved": "0.45 eV"}}, "failed": {"a barrier's change between two contacts on one III–V crystal": "an error in a change of 0.22 eV, against a bar of 0.40 and 0.17 for predicting no change", "a barrier's change between two nitrides or other such compounds on Si or Ge": "an error in a change of 0.36 eV, against a bar of 0.40 and 0.26 for predicting no change"}}, "notes": ["every interface is clean and at 0 K; the search lets the outer 3 to 4 Å of each crystal mix, which for a reactive metal can take up most or all of the contact, as that may be only 11 Å thick", "the search is short and can miss the lowest arrangement, and the barriers have no image lowering or band bending", "the k-mesh is shifted to leave out the zone's centre, so states at a band's very edge aren't sampled; a negative barrier means that the Fermi level lies in the band, and its size is rough", "VASP supplied the band edges' small steps from the k-mesh to the true extrema, and the spin–orbit shift"], "caution": "Some of these results are doubtful; see the notes after them.", "electron_barrier_eV": 0.03, "hole_barrier_eV": 1.22, "hse06_band_gap_eV": 1.24, "interface_energy_J_per_m2": 0.92, "interface_energy_with_no_reservoir_J_per_m2": 1.11, "values_are": "means over the cells", "cells_without_a_result": 0, "barrier_standard_error_eV": 0.08, "barrier_standard_error_is": "from the difference between a cell's two interfaces", "chemical_potentials_against_the_elements_eV": {"Cd": -0.57, "Te": -0.57, "Rh": 0.0}, "cells": [{"contact_face": "(110)", "contact_strains_percent": [-0.3, -0.3], "area_angstrom2": 60.9, "formula": "Cd21Rh60Te24", "electron_barrier_eV": -0.06, "hole_barrier_eV": 1.31, "interface_energy_J_per_m2": 1.01, "k_mesh": [4, 4, 1], "largest_force_eV_per_angstrom": 0.055, "relaxation_settled": true, "thickest_mixed_layer_angstrom": 0.0, "contact_atoms": 60, "contact_atoms_over_3.6_angstrom_from_the_semiconductors": 39, "structure_from_the_learned_potential": {"lattice_angstrom": [[4.639, 6.561, 0.0], [-4.639, 6.561, 0.0], [2.564, -0.67, 39.488]], "species": ["Rh", "Rh", "Rh", "Rh", "Rh", "Rh", "Rh", "Rh", "Rh", "Rh", "Rh", "Rh", "Rh", "Rh", "Rh", "Rh", "Rh", "Rh", "Te", "Te", "Te", "Cd", "Te", "Te", "Cd", "Cd", "Te", "Te", "Cd", "Cd", "Te", "Te", "Cd", "Cd", "Te", "Te", "Cd", "Cd", "Te", "Te", "Cd", "Cd", "Te", "Te", "Cd", "Cd", "Te", "Te", "Cd", "Cd", "Te", "Te", "Cd", "Cd", "Cd", "Cd", "Te", "Te", "Cd", "Cd", "Te", "Te", "Te", "Rh", "Rh", "Rh", "Rh", "Rh", "Rh", "Rh", "Rh", "Rh", "Rh", "Rh", "Rh", "Rh", "Rh", "Rh", "Rh", "Rh", "Rh", "Rh", "Rh", "Rh", "Rh", "Rh", "Rh", "Rh", "Rh", "Rh", "Rh", "Rh", "Rh", "Rh", "Rh", "Rh", "Rh", "Rh", "Rh", "Rh", "Rh", "Rh", "Rh", "Rh", "Rh"], "cartesian_positions_angstrom": [[-3.564, 4.574, -16.424], [-0.456, 2.367, -16.4], [2.632, 6.771, -16.393], [-1.983, 6.748, -16.353], [1.09, 4.56, -16.378], [-0.483, 8.954, -16.376], [-1.261, 11.147, -15.08], [0.335, 6.77, -15.104], [-1.22, 4.533, -15.118], [1.836, 8.95, -15.066], [-4.286, 6.762, -15.012], [-2.799, 8.927, -15.02], [-0.514, 2.363, -13.771], [-3.555, 4.577, -13.752], [2.668, 6.779, -13.706], [-1.846, 6.616, -13.592], [-0.508, 8.997, -13.657], [1.014, 4.615, -13.486], [0.48, 7.04, -12.28], [-1.461, 4.255, -12.261], [-1.08, 11.284, -12.286], [-2.985, 8.672, -12.163], [2.396, 8.437, -9.407], [-2.407, 8.222, -9.362], [4.522, 6.832, -8.712], [0.083, 6.899, -9.085], [-0.025, 11.356, -6.875], [-0.014, 4.986, -7.016], [-2.414, 9.822, -6.974], [-2.265, 3.242, -6.963], [-2.32, 8.201, -4.639], [2.32, 8.201, -4.639], [-4.639, 6.561, -4.639], [0.0, 6.561, -4.639], [0.0, 11.481, -2.32], [0.0, 4.92, -2.32], [-2.32, 9.841, -2.32], [-2.32, 3.28, -2.32], [-2.32, 8.201, 0.0], [2.32, 8.201, 0.0], [-4.639, 6.561, 0.0], [0.0, 6.561, 0.0], [0.0, 11.481, 2.32], [0.0, 4.92, 2.32], [-2.32, 9.841, 2.32], [-2.32, 3.28, 2.32], [-2.32, 8.201, 4.639], [2.32, 8.201, 4.639], [-4.639, 6.561, 4.639], [0.0, 6.561, 4.639], [-0.01, 11.402, 6.932], [-0.044, 4.987, 7.035], [-2.399, 9.884, 6.878], [-2.296, 3.269, 6.936], [-4.575, 6.546, 9.114], [0.018, 6.694, 9.292], [-2.367, 8.304, 9.225], [2.412, 8.225, 9.309], [0.544, 2.775, 11.319], [2.282, 8.592, 12.168], [0.36, 5.991, 12.198], [-3.896, 6.255, 12.225], [-1.102, 10.142, 12.281], [2.945, 6.041, 13.502], [1.201, 10.57, 13.625], [1.306, 3.921, 13.648], [-0.153, 8.204, 13.651], [-0.16, 1.695, 13.697], [-1.757, 6.076, 13.709], [-1.016, 3.886, 14.995], [2.127, 8.277, 15.02], [-2.52, 8.275, 15.034], [-1.011, 10.44, 15.081], [0.575, 6.064, 15.09], [-4.095, 6.117, 15.112], [-0.2, 8.262, 16.362], [1.312, 10.461, 16.349], [-0.222, 1.729, 16.365], [1.331, 3.878, 16.367], [2.871, 6.087, 16.373], [-1.759, 6.082, 16.39], [-1.0, 3.901, 17.707], [0.558, 6.081, 17.734], [-2.532, 8.268, 17.722], [2.108, 8.271, 17.716], [-0.998, 10.46, 17.735], [-4.079, 6.083, 17.737], [-1.763, 6.086, 19.082], [-0.215, 8.27, 19.072], [1.328, 3.892, 19.063], [1.325, 10.458, 19.057], [2.877, 6.085, 19.067], [-0.217, 1.714, 19.071], [-2.536, 8.269, 20.407], [-0.99, 10.456, 20.411], [0.561, 6.084, 20.414], [-4.082, 6.088, 20.414], [2.097, 8.274, 20.403], [-0.993, 3.898, 20.39], [1.324, 3.903, 21.739], [2.883, 6.081, 21.74], [-0.22, 8.27, 21.76], [-0.226, 1.715, 21.744], [1.327, 10.459, 21.748], [-1.751, 6.08, 21.763]]}, "structure_relaxed_in_r2scan": {"lattice_angstrom": [[4.639, 6.561, 0.0], [-4.639, 6.561, 0.0], [2.562, -0.665, 39.5]], "species": ["Rh", "Rh", "Rh", "Rh", "Rh", "Rh", "Rh", "Rh", "Rh", "Rh", "Rh", "Rh", "Rh", "Rh", "Rh", "Rh", "Rh", "Rh", "Te", "Te", "Te", "Cd", "Te", "Te", "Cd", "Cd", "Te", "Te", "Cd", "Cd", "Te", "Te", "Cd", "Cd", "Te", "Te", "Cd", "Cd", "Te", "Te", "Cd", "Cd", "Te", "Te", "Cd", "Cd", "Te", "Te", "Cd", "Cd", "Te", "Te", "Cd", "Cd", "Cd", "Cd", "Te", "Te", "Cd", "Cd", "Te", "Te", "Te", "Rh", "Rh", "Rh", "Rh", "Rh", "Rh", "Rh", "Rh", "Rh", "Rh", "Rh", "Rh", "Rh", "Rh", "Rh", "Rh", "Rh", "Rh", "Rh", "Rh", "Rh", "Rh", "Rh", "Rh", "Rh", "Rh", "Rh", "Rh", "Rh", "Rh", "Rh", "Rh", "Rh", "Rh", "Rh", "Rh", "Rh", "Rh", "Rh", "Rh", "Rh", "Rh"], "cartesian_positions_angstrom": [[-3.57, 4.568, -16.422], [-0.448, 2.357, -16.406], [2.647, 6.761, -16.406], [-2.003, 6.755, -16.377], [1.084, 4.556, -16.398], [-0.481, 8.953, -16.397], [-1.267, 11.126, -15.076], [0.328, 6.761, -15.11], [-1.231, 4.535, -15.117], [1.847, 8.932, -15.05], [-4.298, 6.763, -14.994], [-2.797, 8.932, -15.014], [-0.497, 2.36, -13.765], [-3.561, 4.57, -13.748], [2.656, 6.784, -13.715], [-1.857, 6.619, -13.594], [-0.493, 8.981, -13.694], [0.972, 4.633, -13.454], [0.488, 7.054, -12.279], [-1.472, 4.251, -12.264], [-1.112, 11.276, -12.316], [-2.971, 8.672, -12.166], [2.413, 8.428, -9.371], [-2.387, 8.22, -9.344], [4.547, 6.84, -8.725], [0.099, 6.867, -9.174], [-0.012, 11.366, -6.869], [0.0, 5.003, -7.017], [-2.406, 9.826, -6.996], [-2.248, 3.252, -6.972], [-2.32, 8.201, -4.639], [2.32, 8.201, -4.639], [-4.639, 6.561, -4.639], [0.0, 6.561, -4.639], [0.0, 11.481, -2.32], [0.0, 4.92, -2.32], [-2.32, 9.841, -2.32], [-2.32, 3.28, -2.32], [-2.32, 8.201, 0.0], [2.32, 8.201, 0.0], [-4.639, 6.561, 0.0], [0.0, 6.561, 0.0], [0.0, 11.481, 2.32], [0.0, 4.92, 2.32], [-2.32, 9.841, 2.32], [-2.32, 3.28, 2.32], [-2.32, 8.201, 4.639], [2.32, 8.201, 4.639], [-4.639, 6.561, 4.639], [0.0, 6.561, 4.639], [-0.005, 11.419, 6.929], [-0.031, 4.991, 7.015], [-2.391, 9.882, 6.903], [-2.288, 3.28, 6.95], [-4.569, 6.528, 9.178], [0.017, 6.668, 9.347], [-2.354, 8.288, 9.199], [2.411, 8.216, 9.272], [0.547, 2.786, 11.309], [2.286, 8.61, 12.145], [0.404, 6.007, 12.227], [-3.904, 6.275, 12.221], [-1.124, 10.151, 12.29], [2.95, 6.032, 13.437], [1.203, 10.573, 13.614], [1.29, 3.908, 13.659], [-0.17, 8.217, 13.671], [-0.173, 1.708, 13.694], [-1.759, 6.084, 13.696], [-1.017, 3.884, 14.99], [2.12, 8.275, 15.002], [-2.526, 8.293, 15.008], [-1.01, 10.453, 15.087], [0.575, 6.082, 15.075], [-4.091, 6.113, 15.092], [-0.202, 8.258, 16.38], [1.314, 10.456, 16.362], [-0.221, 1.732, 16.371], [1.316, 3.887, 16.381], [2.872, 6.095, 16.367], [-1.761, 6.089, 16.384], [-1.004, 3.9, 17.715], [0.558, 6.082, 17.73], [-2.532, 8.27, 17.722], [2.102, 8.272, 17.724], [-1.0, 10.464, 17.734], [-4.079, 6.085, 17.719], [-1.764, 6.088, 19.08], [-0.215, 8.271, 19.078], [1.326, 3.894, 19.066], [1.317, 10.465, 19.062], [2.876, 6.087, 19.06], [-0.219, 1.71, 19.068], [-2.539, 8.27, 20.41], [-0.995, 10.456, 20.423], [0.563, 6.082, 20.408], [-4.086, 6.092, 20.412], [2.096, 8.276, 20.402], [-0.992, 3.897, 20.392], [1.32, 3.902, 21.756], [2.878, 6.082, 21.746], [-0.214, 8.266, 21.757], [-0.227, 1.719, 21.752], [1.321, 10.461, 21.749], [-1.757, 6.079, 21.756]]}}, {"contact_face": "(110)", "contact_strains_percent": [-0.3, -0.3], "area_angstrom2": 91.3, "formula": "Cd33Rh89Te37", "electron_barrier_eV": 0.15, "hole_barrier_eV": 1.1, "interface_energy_J_per_m2": 1.04, "rough_electron_barriers_at_the_semiconductors_upper_and_lower_faces_from_the_field_in_its_middle_eV": [-0.01, 0.3], "k_mesh": [4, 2, 1], "largest_force_eV_per_angstrom": 0.067, "relaxation_settled": true, "thickest_mixed_layer_angstrom": 0.0, "contact_atoms": 89, "contact_atoms_over_3.6_angstrom_from_the_semiconductors": 55, "structure_from_the_learned_potential": {"lattice_angstrom": [[4.639, 6.561, 0.0], [-9.278, 6.561, 0.0], [-2.331, 2.074, 39.706]], "species": ["Rh", "Rh", "Rh", "Rh", "Rh", "Rh", "Rh", "Rh", "Rh", "Rh", "Rh", "Rh", "Rh", "Rh", "Rh", "Rh", "Rh", "Rh", "Rh", "Rh", "Rh", "Rh", "Rh", "Rh", "Rh", "Rh", "Cd", "Te", "Te", "Te", "Cd", "Cd", "Te", "Te", "Te", "Te", "Te", "Cd", "Cd", "Cd", "Te", "Te", "Te", "Cd", "Cd", "Cd", "Te", "Te", "Te", "Cd", "Cd", "Cd", "Te", "Te", "Te", "Cd", "Cd", "Cd", "Te", "Te", "Te", "Cd", "Cd", "Cd", "Te", "Te", "Te", "Cd", "Cd", "Cd", "Te", "Te", "Te", "Cd", "Cd", "Cd", "Te", "Te", "Te", "Cd", "Cd", "Cd", "Cd", "Cd", "Te", "Te", "Cd", "Te", "Cd", "Te", "Cd", "Cd", "Te", "Te", "Te", "Te", "Rh", "Rh", "Rh", "Rh", "Rh", "Rh", "Rh", "Rh", "Rh", "Rh", "Rh", "Rh", "Rh", "Rh", "Rh", "Rh", "Rh", "Rh", "Rh", "Rh", "Rh", "Rh", "Rh", "Rh", "Rh", "Rh", "Rh", "Rh", "Rh", "Rh", "Rh", "Rh", "Rh", "Rh", "Rh", "Rh", "Rh", "Rh", "Rh", "Rh", "Rh", "Rh", "Rh", "Rh", "Rh", "Rh", "Rh", "Rh", "Rh", "Rh", "Rh", "Rh", "Rh", "Rh", "Rh", "Rh", "Rh", "Rh", "Rh", "Rh", "Rh", "Rh", "Rh"], "cartesian_positions_angstrom": [[-8.034, 7.398, -16.569], [-1.353, 1.577, -16.515], [2.277, 4.476, -16.505], [-4.441, 10.274, -16.529], [-1.87, 9.543, -16.485], [-5.464, 6.639, -16.511], [0.7, 8.824, -16.475], [-0.31, 5.185, -16.481], [-2.878, 5.931, -16.461], [-2.678, 11.788, -15.279], [0.495, 3.016, -15.227], [4.066, 5.945, -15.234], [-4.65, 4.477, -15.218], [1.503, 6.657, -15.151], [-3.673, 8.116, -15.165], [-1.115, 7.332, -15.138], [-6.235, 8.79, -15.163], [-2.148, 3.74, -15.117], [2.306, 4.452, -13.841], [-1.277, 1.605, -13.837], [-4.443, 10.346, -13.869], [0.68, 8.774, -13.801], [-8.047, 7.354, -13.843], [-5.586, 6.478, -13.789], [-0.3, 5.091, -13.707], [-2.947, 6.036, -13.546], [-1.826, 9.859, -13.506], [-4.373, 8.253, -12.463], [0.779, 2.952, -12.409], [-0.921, 7.171, -12.304], [1.902, 6.622, -12.188], [-2.229, 3.604, -12.161], [-4.536, 12.278, -12.181], [-4.763, 4.966, -11.708], [-2.313, 1.771, -9.524], [-6.875, 8.279, -9.416], [-2.415, 8.413, -9.255], [-4.612, 6.606, -9.156], [0.092, 0.209, -9.13], [-0.09, 7.069, -8.691], [-4.638, 4.88, -6.937], [-4.707, 11.529, -6.982], [0.037, 4.886, -6.961], [-2.387, 9.899, -6.892], [-6.922, 9.736, -7.029], [-2.313, 3.262, -6.983], [-2.32, 8.201, -4.639], [-6.959, 8.201, -4.639], [-2.32, 1.64, -4.639], [-4.639, 6.561, -4.639], [-9.278, 6.561, -4.639], [0.0, 6.561, -4.639], [-4.639, 4.92, -2.32], [-4.639, 11.481, -2.32], [0.0, 4.92, -2.32], [-2.32, 9.841, -2.32], [-6.959, 9.841, -2.32], [-2.32, 3.28, -2.32], [-2.32, 8.201, 0.0], [-6.959, 8.201, 0.0], [-2.32, 1.64, 0.0], [-4.639, 6.561, 0.0], [-9.278, 6.561, 0.0], [0.0, 6.561, 0.0], [-4.639, 4.92, 2.32], [-4.639, 11.481, 2.32], [0.0, 4.92, 2.32], [-2.32, 9.841, 2.32], [-6.959, 9.841, 2.32], [-2.32, 3.28, 2.32], [-2.32, 8.201, 4.639], [-6.959, 8.201, 4.639], [-2.32, 1.64, 4.639], [-4.639, 6.561, 4.639], [-9.278, 6.561, 4.639], [0.0, 6.561, 4.639], [-4.598, 4.969, 6.988], [-4.687, 11.355, 6.866], [0.028, 4.965, 7.039], [-2.24, 9.926, 6.841], [-7.042, 9.754, 7.006], [-2.298, 3.303, 6.948], [-0.044, 0.216, 8.758], [0.068, 6.838, 9.166], [-2.382, 8.238, 9.099], [-6.991, 8.15, 9.361], [-4.624, 6.428, 9.437], [-2.218, 1.815, 9.395], [-1.731, 9.528, 11.471], [-3.966, 4.589, 11.597], [1.38, 2.234, 12.109], [-1.419, 2.878, 12.164], [-3.638, 11.675, 12.271], [2.534, 5.719, 12.262], [-0.493, 6.642, 12.33], [-4.962, 7.95, 12.469], [0.665, 4.433, 13.615], [-0.338, 0.607, 13.618], [-5.964, 10.199, 13.665], [-3.354, 9.518, 13.759], [1.644, 7.8, 13.7], [-6.95, 6.633, 13.791], [-4.452, 5.798, 13.835], [-1.955, 5.082, 13.781], [-0.826, 8.725, 13.877], [-1.132, 2.844, 15.051], [1.46, 2.21, 15.085], [-3.68, 3.581, 15.125], [-6.222, 4.358, 15.152], [-2.65, 7.298, 15.156], [2.505, 5.768, 15.167], [-4.159, 11.656, 15.173], [-5.201, 8.028, 15.205], [-0.123, 6.507, 15.223], [-0.326, 0.716, 16.4], [0.684, 4.331, 16.423], [-5.994, 10.193, 16.46], [-1.89, 5.041, 16.454], [-4.431, 5.814, 16.488], [-3.398, 9.485, 16.488], [-7.02, 6.573, 16.474], [1.723, 7.97, 16.453], [-0.86, 8.725, 16.519], [2.502, 5.806, 17.808], [1.474, 2.168, 17.794], [-4.194, 11.652, 17.824], [-0.073, 6.534, 17.838], [-1.107, 2.886, 17.784], [-2.652, 7.26, 17.836], [-3.682, 3.618, 17.816], [-5.222, 7.989, 17.85], [-1.613, 10.929, 17.831], [0.701, 4.346, 19.15], [-0.331, 0.711, 19.135], [-5.998, 10.183, 19.152], [-1.876, 5.076, 19.159], [1.73, 7.994, 19.158], [-4.45, 5.807, 19.197], [-0.849, 8.726, 19.189], [-7.029, 6.542, 19.177], [-3.42, 9.457, 19.176], [-1.102, 2.894, 20.467], [2.506, 5.808, 20.485], [1.478, 2.163, 20.484], [-3.682, 3.625, 20.502], [-0.071, 6.538, 20.505], [-1.618, 10.909, 20.518], [-2.653, 7.27, 20.51], [-4.195, 11.639, 20.49], [-5.224, 8.0, 20.525], [1.734, 8.003, 21.834], [0.708, 4.35, 21.832], [-0.317, 0.705, 21.821], [-0.849, 8.72, 21.857], [-1.876, 5.089, 21.844], [-3.433, 9.444, 21.877], [-4.459, 5.814, 21.872], [-5.995, 10.187, 21.84], [-7.036, 6.525, 21.85]]}, "structure_relaxed_in_r2scan": {"lattice_angstrom": [[4.639, 6.561, 0.0], [-9.278, 6.561, 0.0], [-2.336, 2.084, 39.705]], "species": ["Rh", "Rh", "Rh", "Rh", "Rh", "Rh", "Rh", "Rh", "Rh", "Rh", "Rh", "Rh", "Rh", "Rh", "Rh", "Rh", "Rh", "Rh", "Rh", "Rh", "Rh", "Rh", "Rh", "Rh", "Rh", "Rh", "Cd", "Te", "Te", "Te", "Cd", "Cd", "Te", "Te", "Te", "Te", "Te", "Cd", "Cd", "Cd", "Te", "Te", "Te", "Cd", "Cd", "Cd", "Te", "Te", "Te", "Cd", "Cd", "Cd", "Te", "Te", "Te", "Cd", "Cd", "Cd", "Te", "Te", "Te", "Cd", "Cd", "Cd", "Te", "Te", "Te", "Cd", "Cd", "Cd", "Te", "Te", "Te", "Cd", "Cd", "Cd", "Te", "Te", "Te", "Cd", "Cd", "Cd", "Cd", "Cd", "Te", "Te", "Cd", "Te", "Cd", "Te", "Cd", "Cd", "Te", "Te", "Te", "Te", "Rh", "Rh", "Rh", "Rh", "Rh", "Rh", "Rh", "Rh", "Rh", "Rh", "Rh", "Rh", "Rh", "Rh", "Rh", "Rh", "Rh", "Rh", "Rh", "Rh", "Rh", "Rh", "Rh", "Rh", "Rh", "Rh", "Rh", "Rh", "Rh", "Rh", "Rh", "Rh", "Rh", "Rh", "Rh", "Rh", "Rh", "Rh", "Rh", "Rh", "Rh", "Rh", "Rh", "Rh", "Rh", "Rh", "Rh", "Rh", "Rh", "Rh", "Rh", "Rh", "Rh", "Rh", "Rh", "Rh", "Rh", "Rh", "Rh", "Rh", "Rh", "Rh", "Rh"], "cartesian_positions_angstrom": [[-8.037, 7.38, -16.568], [-1.348, 1.565, -16.509], [2.274, 4.46, -16.513], [-4.444, 10.264, -16.539], [-1.87, 9.538, -16.52], [-5.471, 6.62, -16.527], [0.701, 8.823, -16.475], [-0.309, 5.162, -16.497], [-2.884, 5.906, -16.475], [-2.674, 11.771, -15.258], [0.496, 3.0, -15.226], [4.071, 5.921, -15.232], [-4.672, 4.454, -15.22], [1.504, 6.643, -15.136], [-3.668, 8.096, -15.196], [-1.106, 7.321, -15.166], [-6.241, 8.779, -15.151], [-2.154, 3.719, -15.112], [2.312, 4.471, -13.829], [-1.283, 1.584, -13.82], [-4.442, 10.325, -13.881], [0.654, 8.766, -13.8], [-8.037, 7.31, -13.84], [-5.561, 6.507, -13.832], [-0.303, 5.095, -13.725], [-2.939, 6.021, -13.548], [-1.833, 9.83, -13.516], [-4.346, 8.243, -12.473], [0.742, 2.939, -12.46], [-0.913, 7.157, -12.319], [1.867, 6.635, -12.198], [-2.266, 3.6, -12.193], [-4.622, 12.269, -12.2], [-4.791, 5.006, -11.716], [-2.29, 1.807, -9.459], [-6.864, 8.308, -9.402], [-2.393, 8.429, -9.245], [-4.595, 6.627, -9.196], [0.102, 0.24, -9.138], [-0.065, 7.092, -8.701], [-4.634, 4.908, -6.934], [-4.695, 11.54, -6.98], [0.041, 4.902, -6.961], [-2.378, 9.909, -6.898], [-6.918, 9.743, -7.031], [-2.317, 3.286, -6.974], [-2.32, 8.201, -4.639], [-6.959, 8.201, -4.639], [-2.32, 1.64, -4.639], [-4.639, 6.561, -4.639], [-9.278, 6.561, -4.639], [0.0, 6.561, -4.639], [-4.639, 4.92, -2.32], [-4.639, 11.481, -2.32], [0.0, 4.92, -2.32], [-2.32, 9.841, -2.32], [-6.959, 9.841, -2.32], [-2.32, 3.28, -2.32], [-2.32, 8.201, 0.0], [-6.959, 8.201, 0.0], [-2.32, 1.64, 0.0], [-4.639, 6.561, 0.0], [-9.278, 6.561, 0.0], [0.0, 6.561, 0.0], [-4.639, 4.92, 2.32], [-4.639, 11.481, 2.32], [0.0, 4.92, 2.32], [-2.32, 9.841, 2.32], [-6.959, 9.841, 2.32], [-2.32, 3.28, 2.32], [-2.32, 8.201, 4.639], [-6.959, 8.201, 4.639], [-2.32, 1.64, 4.639], [-4.639, 6.561, 4.639], [-9.278, 6.561, 4.639], [0.0, 6.561, 4.639], [-4.589, 4.992, 6.986], [-4.688, 11.364, 6.865], [0.021, 4.977, 7.043], [-2.229, 9.946, 6.844], [-7.051, 9.76, 7.013], [-2.306, 3.308, 6.954], [-0.043, 0.232, 8.763], [0.053, 6.846, 9.202], [-2.375, 8.27, 9.088], [-6.984, 8.148, 9.343], [-4.61, 6.464, 9.477], [-2.225, 1.819, 9.369], [-1.702, 9.536, 11.478], [-3.912, 4.616, 11.582], [1.392, 2.231, 12.13], [-1.383, 2.85, 12.192], [-3.654, 11.67, 12.281], [2.535, 5.722, 12.271], [-0.486, 6.649, 12.342], [-4.979, 7.965, 12.507], [0.661, 4.448, 13.595], [-0.346, 0.599, 13.627], [-5.962, 10.214, 13.664], [-3.336, 9.511, 13.767], [1.641, 7.803, 13.704], [-6.954, 6.614, 13.802], [-4.457, 5.78, 13.838], [-1.975, 5.061, 13.746], [-0.832, 8.73, 13.873], [-1.127, 2.857, 15.07], [1.458, 2.198, 15.092], [-3.681, 3.585, 15.138], [-6.232, 4.35, 15.144], [-2.649, 7.285, 15.145], [2.506, 5.768, 15.172], [-4.153, 11.649, 15.168], [-5.204, 8.022, 15.212], [-0.128, 6.5, 15.21], [-0.319, 0.71, 16.416], [0.679, 4.323, 16.433], [-5.988, 10.187, 16.468], [-1.895, 5.038, 16.463], [-4.435, 5.802, 16.502], [-3.401, 9.465, 16.505], [-7.018, 6.564, 16.49], [1.72, 7.972, 16.453], [-0.861, 8.725, 16.526], [2.496, 5.801, 17.804], [1.476, 2.169, 17.802], [-4.19, 11.653, 17.815], [-0.075, 6.53, 17.826], [-1.11, 2.873, 17.799], [-2.65, 7.253, 17.835], [-3.685, 3.606, 17.823], [-5.22, 7.988, 17.85], [-1.613, 10.922, 17.838], [0.694, 4.344, 19.156], [-0.328, 0.705, 19.139], [-5.994, 10.179, 19.154], [-1.879, 5.078, 19.16], [1.728, 7.988, 19.168], [-4.452, 5.802, 19.199], [-0.848, 8.718, 19.196], [-7.025, 6.536, 19.184], [-3.424, 9.449, 19.186], [-1.097, 2.892, 20.463], [2.509, 5.803, 20.479], [1.471, 2.158, 20.479], [-3.681, 3.622, 20.493], [-0.069, 6.531, 20.498], [-1.622, 10.898, 20.52], [-2.656, 7.262, 20.513], [-4.194, 11.633, 20.481], [-5.224, 7.998, 20.525], [1.735, 7.997, 21.833], [0.698, 4.346, 21.832], [-0.32, 0.7, 21.813], [-0.84, 8.727, 21.859], [-1.878, 5.083, 21.84], [-3.43, 9.434, 21.875], [-4.466, 5.802, 21.868], [-5.998, 10.188, 21.83], [-7.037, 6.527, 21.835]]}}, {"contact_face": "(100)", "contact_strains_percent": [5.7, -0.3], "area_angstrom2": 91.3, "formula": "Cd33Rh82Te36", "electron_barrier_eV": -0.11, "hole_barrier_eV": 1.35, "interface_energy_J_per_m2": 0.82, "k_mesh": [4, 2, 1], "largest_force_eV_per_angstrom": 0.092, "relaxation_settled": true, "thickest_mixed_layer_angstrom": 0.0, "contact_atoms": 82, "contact_atoms_over_3.6_angstrom_from_the_semiconductors": 49, "structure_from_the_learned_potential": {"lattice_angstrom": [[4.639, 6.561, 0.0], [-9.278, 6.561, 0.0], [1.076, -1.61, 39.078]], "species": ["Rh", "Rh", "Rh", "Rh", "Rh", "Rh", "Rh", "Rh", "Rh", "Rh", "Rh", "Rh", "Rh", "Rh", "Rh", "Rh", "Rh", "Rh", "Rh", "Rh", "Cd", "Rh", "Rh", "Rh", "Te", "Te", "Te", "Te", "Te", "Cd", "Cd", "Te", "Te", "Te", "Cd", "Cd", "Cd", "Te", "Te", "Te", "Cd", "Cd", "Cd", "Te", "Te", "Te", "Cd", "Cd", "Cd", "Te", "Te", "Te", "Cd", "Cd", "Cd", "Te", "Te", "Te", "Cd", "Cd", "Cd", "Te", "Te", "Te", "Cd", "Cd", "Cd", "Te", "Te", "Te", "Cd", "Cd", "Cd", "Te", "Te", "Te", "Cd", "Cd", "Cd", "Cd", "Cd", "Cd", "Te", "Te", "Te", "Cd", "Cd", "Te", "Te", "Te", "Te", "Cd", "Rh", "Rh", "Rh", "Rh", "Rh", "Rh", "Rh", "Rh", "Rh", "Rh", "Rh", "Rh", "Rh", "Rh", "Rh", "Rh", "Rh", "Rh", "Rh", "Rh", "Rh", "Rh", "Rh", "Rh", "Rh", "Rh", "Rh", "Rh", "Rh", "Rh", "Rh", "Rh", "Rh", "Rh", "Rh", "Rh", "Rh", "Rh", "Rh", "Rh", "Rh", "Rh", "Rh", "Rh", "Rh", "Rh", "Rh", "Rh", "Rh", "Rh", "Rh", "Rh", "Rh", "Rh", "Rh", "Rh", "Rh", "Rh", "Rh"], "cartesian_positions_angstrom": [[-6.034, 10.53, -15.92], [-8.312, 7.168, -15.909], [0.546, 3.384, -15.894], [-5.618, 7.761, -15.898], [2.864, 6.653, -15.887], [-3.295, 11.051, -15.884], [-0.214, 8.854, -15.852], [0.181, 6.105, -15.841], [-2.529, 5.578, -15.837], [-5.248, 5.041, -15.838], [-2.866, 8.3, -15.84], [-2.202, 2.85, -15.834], [-4.053, 6.754, -14.087], [-4.451, 9.443, -14.084], [-0.629, 1.697, -14.084], [-1.013, 4.394, -14.072], [-4.864, 12.117, -14.06], [-1.805, 9.934, -14.004], [1.37, 7.771, -13.997], [1.756, 5.068, -13.902], [-7.173, 8.852, -13.876], [-1.35, 7.167, -13.858], [-3.705, 4.005, -13.852], [-6.811, 6.062, -13.874], [-0.206, 8.89, -12.256], [-8.608, 7.005, -12.168], [-5.748, 10.661, -12.128], [-0.008, 5.635, -12.1], [-5.022, 5.563, -12.068], [-3.237, 8.344, -11.97], [-1.802, 2.849, -11.944], [-6.869, 8.455, -9.312], [-2.265, 1.755, -9.34], [-2.445, 8.1, -9.258], [0.022, 6.671, -9.239], [-4.841, 6.583, -9.073], [0.146, 0.326, -8.981], [-4.674, 4.827, -6.933], [-4.632, 11.513, -6.982], [0.029, 4.958, -7.007], [-2.381, 9.817, -6.944], [-6.937, 9.857, -6.897], [-2.278, 3.308, -6.925], [-2.32, 8.201, -4.639], [-6.959, 8.201, -4.639], [-2.32, 1.64, -4.639], [-4.639, 6.561, -4.639], [-9.278, 6.561, -4.639], [0.0, 6.561, -4.639], [-4.639, 4.92, -2.32], [-4.639, 11.481, -2.32], [0.0, 4.92, -2.32], [-2.32, 9.841, -2.32], [-6.959, 9.841, -2.32], [-2.32, 3.28, -2.32], [-2.32, 8.201, 0.0], [-6.959, 8.201, 0.0], [-2.32, 1.64, 0.0], [-4.639, 6.561, 0.0], [-9.278, 6.561, 0.0], [0.0, 6.561, 0.0], [-4.639, 4.92, 2.32], [-4.639, 11.481, 2.32], [0.0, 4.92, 2.32], [-2.32, 9.841, 2.32], [-6.959, 9.841, 2.32], [-2.32, 3.28, 2.32], [-2.32, 8.201, 4.639], [-6.959, 8.201, 4.639], [-2.32, 1.64, 4.639], [-4.639, 6.561, 4.639], [-9.278, 6.561, 4.639], [0.0, 6.561, 4.639], [-4.591, 4.947, 7.004], [-4.684, 11.404, 6.939], [0.005, 4.964, 6.989], [-2.287, 9.905, 6.895], [-7.023, 9.821, 6.949], [-2.279, 3.279, 6.916], [0.114, 6.91, 8.99], [-4.592, 6.694, 9.212], [4.468, 6.486, 9.19], [-7.06, 8.068, 9.225], [-2.303, 8.357, 9.29], [-2.187, 1.832, 9.302], [-2.224, 9.436, 11.909], [-7.626, 8.414, 11.935], [-1.2, 4.147, 12.016], [0.599, 7.038, 12.072], [-5.209, 11.653, 12.107], [-4.619, 6.138, 12.178], [-2.609, 2.326, 13.76], [2.383, 6.12, 13.805], [-2.949, 5.075, 13.831], [-5.709, 4.477, 13.904], [-8.796, 6.729, 13.906], [-6.461, 9.979, 13.917], [0.128, 2.902, 13.918], [-3.394, 7.803, 13.924], [-3.76, 10.507, 13.928], [-0.727, 8.312, 13.935], [-0.303, 5.588, 13.955], [-6.11, 7.271, 13.959], [-7.257, 5.604, 15.724], [-7.646, 8.351, 15.747], [-2.226, 9.433, 15.749], [-4.932, 8.894, 15.743], [-5.334, 11.648, 15.744], [-4.534, 6.125, 15.752], [1.266, 4.496, 15.761], [-1.045, 1.224, 15.767], [-1.859, 6.71, 15.768], [-4.183, 3.424, 15.769], [0.868, 7.219, 15.79], [-1.456, 3.983, 15.805], [-6.464, 9.988, 17.609], [-8.786, 6.686, 17.613], [2.421, 6.154, 17.605], [-0.301, 5.606, 17.611], [0.09, 2.866, 17.631], [-2.612, 2.318, 17.602], [-0.683, 8.346, 17.622], [-3.401, 7.784, 17.608], [-3.012, 5.054, 17.611], [-5.723, 4.536, 17.616], [-3.782, 10.526, 17.622], [-6.088, 7.248, 17.623], [1.248, 4.51, 19.474], [-1.071, 1.23, 19.496], [0.861, 7.238, 19.472], [-1.839, 6.703, 19.495], [-1.452, 3.972, 19.506], [-4.159, 3.416, 19.474], [-2.231, 9.422, 19.476], [-4.932, 8.887, 19.504], [-4.542, 6.156, 19.484], [-7.26, 5.603, 19.481], [-5.325, 11.623, 19.488], [-7.642, 8.338, 19.473], [-0.276, 5.616, 21.343], [-2.635, 2.315, 21.345], [-0.662, 8.36, 21.369], [-3.376, 7.776, 21.359], [-2.978, 5.047, 21.37], [-5.683, 4.506, 21.357], [-3.772, 10.525, 21.317], [-6.512, 9.985, 21.356], [-6.103, 7.242, 21.353], [-8.816, 6.708, 21.367], [2.388, 6.137, 21.368], [0.066, 2.877, 21.371]]}, "structure_relaxed_in_r2scan": {"lattice_angstrom": [[4.639, 6.561, 0.0], [-9.278, 6.561, 0.0], [1.079, -1.611, 39.035]], "species": ["Rh", "Rh", "Rh", "Rh", "Rh", "Rh", "Rh", "Rh", "Rh", "Rh", "Rh", "Rh", "Rh", "Rh", "Rh", "Rh", "Rh", "Rh", "Rh", "Rh", "Cd", "Rh", "Rh", "Rh", "Te", "Te", "Te", "Te", "Te", "Cd", "Cd", "Te", "Te", "Te", "Cd", "Cd", "Cd", "Te", "Te", "Te", "Cd", "Cd", "Cd", "Te", "Te", "Te", "Cd", "Cd", "Cd", "Te", "Te", "Te", "Cd", "Cd", "Cd", "Te", "Te", "Te", "Cd", "Cd", "Cd", "Te", "Te", "Te", "Cd", "Cd", "Cd", "Te", "Te", "Te", "Cd", "Cd", "Cd", "Te", "Te", "Te", "Cd", "Cd", "Cd", "Cd", "Cd", "Cd", "Te", "Te", "Te", "Cd", "Cd", "Te", "Te", "Te", "Te", "Cd", "Rh", "Rh", "Rh", "Rh", "Rh", "Rh", "Rh", "Rh", "Rh", "Rh", "Rh", "Rh", "Rh", "Rh", "Rh", "Rh", "Rh", "Rh", "Rh", "Rh", "Rh", "Rh", "Rh", "Rh", "Rh", "Rh", "Rh", "Rh", "Rh", "Rh", "Rh", "Rh", "Rh", "Rh", "Rh", "Rh", "Rh", "Rh", "Rh", "Rh", "Rh", "Rh", "Rh", "Rh", "Rh", "Rh", "Rh", "Rh", "Rh", "Rh", "Rh", "Rh", "Rh", "Rh", "Rh", "Rh", "Rh", "Rh", "Rh"], "cartesian_positions_angstrom": [[-6.037, 10.52, -15.903], [-8.299, 7.181, -15.891], [0.545, 3.391, -15.89], [-5.611, 7.757, -15.892], [2.87, 6.675, -15.871], [-3.299, 11.038, -15.882], [-0.215, 8.845, -15.845], [0.183, 6.096, -15.824], [-2.526, 5.577, -15.851], [-5.251, 5.044, -15.823], [-2.892, 8.311, -15.855], [-2.188, 2.849, -15.835], [-4.05, 6.776, -14.055], [-4.442, 9.439, -14.066], [-0.636, 1.706, -14.056], [-1.013, 4.374, -14.031], [-4.858, 12.12, -14.082], [-1.807, 9.949, -14.006], [1.365, 7.75, -13.966], [1.761, 5.058, -13.911], [-7.172, 8.845, -13.882], [-1.371, 7.188, -13.876], [-3.685, 4.001, -13.848], [-6.797, 6.06, -13.862], [-0.219, 8.906, -12.276], [-8.611, 7.005, -12.182], [-5.754, 10.658, -12.159], [0.006, 5.706, -12.154], [-5.0, 5.552, -12.075], [-3.22, 8.36, -11.969], [-1.836, 2.836, -11.945], [-6.878, 8.444, -9.308], [-2.273, 1.754, -9.312], [-2.448, 8.079, -9.231], [0.023, 6.675, -9.271], [-4.842, 6.566, -9.104], [0.132, 0.31, -9.048], [-4.676, 4.827, -6.918], [-4.629, 11.525, -6.979], [0.033, 4.964, -6.994], [-2.387, 9.81, -6.972], [-6.932, 9.853, -6.926], [-2.272, 3.31, -6.944], [-2.32, 8.201, -4.639], [-6.959, 8.201, -4.639], [-2.32, 1.64, -4.639], [-4.639, 6.561, -4.639], [-9.278, 6.561, -4.639], [0.0, 6.561, -4.639], [-4.639, 4.92, -2.32], [-4.639, 11.481, -2.32], [0.0, 4.92, -2.32], [-2.32, 9.841, -2.32], [-6.959, 9.841, -2.32], [-2.32, 3.28, -2.32], [-2.32, 8.201, 0.0], [-6.959, 8.201, 0.0], [-2.32, 1.64, 0.0], [-4.639, 6.561, 0.0], [-9.278, 6.561, 0.0], [0.0, 6.561, 0.0], [-4.639, 4.92, 2.32], [-4.639, 11.481, 2.32], [0.0, 4.92, 2.32], [-2.32, 9.841, 2.32], [-6.959, 9.841, 2.32], [-2.32, 3.28, 2.32], [-2.32, 8.201, 4.639], [-6.959, 8.201, 4.639], [-2.32, 1.64, 4.639], [-4.639, 6.561, 4.639], [-9.278, 6.561, 4.639], [0.0, 6.561, 4.639], [-4.591, 4.954, 6.996], [-4.69, 11.408, 6.932], [0.003, 4.979, 6.989], [-2.289, 9.909, 6.916], [-7.033, 9.818, 6.978], [-2.274, 3.277, 6.938], [0.088, 6.908, 9.051], [-4.607, 6.683, 9.255], [4.447, 6.48, 9.228], [-7.078, 8.057, 9.221], [-2.323, 8.368, 9.286], [-2.213, 1.834, 9.299], [-2.232, 9.417, 11.935], [-7.602, 8.404, 11.952], [-1.203, 4.139, 12.055], [0.6, 7.042, 12.107], [-5.2, 11.65, 12.131], [-4.622, 6.158, 12.197], [-2.61, 2.327, 13.773], [2.391, 6.115, 13.825], [-2.956, 5.084, 13.846], [-5.702, 4.473, 13.902], [-8.792, 6.736, 13.907], [-6.458, 9.984, 13.915], [0.146, 2.895, 13.911], [-3.402, 7.797, 13.922], [-3.748, 10.504, 13.929], [-0.743, 8.315, 13.928], [-0.301, 5.591, 13.992], [-6.117, 7.273, 13.962], [-7.263, 5.594, 15.733], [-7.64, 8.347, 15.751], [-2.226, 9.436, 15.756], [-4.926, 8.9, 15.741], [-5.33, 11.643, 15.726], [-4.536, 6.126, 15.733], [1.264, 4.489, 15.758], [-1.041, 1.219, 15.774], [-1.856, 6.705, 15.767], [-4.186, 3.426, 15.776], [0.88, 7.226, 15.783], [-1.467, 3.975, 15.8], [-6.472, 9.987, 17.599], [-8.788, 6.686, 17.61], [2.428, 6.146, 17.601], [-0.297, 5.611, 17.611], [0.095, 2.868, 17.616], [-2.609, 2.313, 17.588], [-0.685, 8.34, 17.609], [-3.392, 7.777, 17.599], [-3.012, 5.057, 17.609], [-5.718, 4.535, 17.614], [-3.785, 10.526, 17.61], [-6.076, 7.251, 17.607], [1.246, 4.52, 19.46], [-1.075, 1.228, 19.476], [0.864, 7.242, 19.465], [-1.836, 6.696, 19.475], [-1.45, 3.964, 19.479], [-4.147, 3.406, 19.464], [-2.224, 9.434, 19.468], [-4.933, 8.886, 19.477], [-4.546, 6.16, 19.477], [-7.254, 5.607, 19.472], [-5.324, 11.608, 19.477], [-7.645, 8.329, 19.469], [-0.272, 5.613, 21.339], [-2.638, 2.309, 21.345], [-0.661, 8.361, 21.341], [-3.38, 7.785, 21.322], [-2.976, 5.049, 21.34], [-5.69, 4.499, 21.332], [-3.77, 10.526, 21.294], [-6.498, 9.99, 21.332], [-6.103, 7.242, 21.343], [-8.809, 6.702, 21.339], [2.398, 6.134, 21.345], [0.076, 2.878, 21.339]]}}, {"contact_face": "(100)", "contact_strains_percent": [5.7, -0.3], "area_angstrom2": 91.3, "formula": "Cd32Rh84Te36", "electron_barrier_eV": 0.13, "hole_barrier_eV": 1.12, "interface_energy_J_per_m2": 0.81, "rough_electron_barriers_at_the_semiconductors_upper_and_lower_faces_from_the_field_in_its_middle_eV": [-0.15, 0.4], "depth_of_the_deepest_atom_whose_bonding_differs_from_the_bulks_angstrom": 4.9, "k_mesh": [4, 2, 1], "largest_force_eV_per_angstrom": 0.069, "relaxation_settled": true, "thickest_mixed_layer_angstrom": 0.0, "contact_atoms": 84, "contact_atoms_over_3.6_angstrom_from_the_semiconductors": 54, "structure_from_the_learned_potential": {"lattice_angstrom": [[4.639, 6.561, 0.0], [-9.278, 6.561, 0.0], [0.34, -3.286, 38.633]], "species": ["Rh", "Rh", "Rh", "Rh", "Rh", "Rh", "Rh", "Rh", "Rh", "Rh", "Rh", "Rh", "Rh", "Rh", "Rh", "Rh", "Rh", "Rh", "Rh", "Rh", "Rh", "Rh", "Rh", "Rh", "Te", "Te", "Te", "Te", "Cd", "Cd", "Cd", "Cd", "Te", "Te", "Cd", "Cd", "Te", "Te", "Cd", "Te", "Cd", "Cd", "Te", "Te", "Te", "Cd", "Cd", "Cd", "Te", "Te", "Te", "Cd", "Cd", "Cd", "Te", "Te", "Te", "Cd", "Cd", "Cd", "Te", "Te", "Te", "Cd", "Cd", "Cd", "Te", "Te", "Te", "Cd", "Cd", "Cd", "Te", "Te", "Te", "Cd", "Cd", "Cd", "Te", "Te", "Te", "Cd", "Cd", "Cd", "Te", "Cd", "Cd", "Te", "Te", "Te", "Te", "Te", "Rh", "Rh", "Rh", "Rh", "Rh", "Rh", "Rh", "Rh", "Rh", "Rh", "Rh", "Rh", "Rh", "Rh", "Rh", "Rh", "Rh", "Rh", "Rh", "Rh", "Rh", "Rh", "Rh", "Rh", "Rh", "Rh", "Rh", "Rh", "Rh", "Rh", "Rh", "Rh", "Rh", "Rh", "Rh", "Rh", "Rh", "Rh", "Rh", "Rh", "Rh", "Rh", "Rh", "Rh", "Rh", "Rh", "Rh", "Rh", "Rh", "Rh", "Rh", "Rh", "Rh", "Rh", "Rh", "Rh", "Rh", "Rh", "Rh", "Rh"], "cartesian_positions_angstrom": [[1.464, 5.782, -17.533], [-2.429, 5.195, -17.526], [-3.251, 8.993, -17.514], [-6.333, 4.659, -17.519], [-0.105, 3.549, -17.492], [-0.875, 7.379, -17.511], [-3.922, 2.972, -17.508], [-7.08, 8.486, -17.488], [-8.679, 6.325, -17.487], [-4.775, 6.876, -17.49], [-5.545, 10.67, -17.482], [-1.648, 1.391, -17.455], [-0.439, 5.478, -15.779], [-3.612, 10.925, -15.749], [-1.275, 9.291, -15.766], [-4.395, 4.909, -15.804], [1.796, 3.901, -15.724], [-6.722, 6.532, -15.745], [3.341, 6.016, -15.632], [1.022, 7.655, -15.597], [-2.843, 7.07, -15.557], [-2.079, 3.352, -15.548], [0.32, 1.64, -15.526], [-5.183, 8.722, -15.498], [-3.097, 9.118, -13.934], [-2.001, 5.339, -13.8], [-1.669, 1.414, -13.83], [-7.122, 8.885, -13.738], [-8.477, 5.989, -13.643], [-4.328, 3.07, -13.643], [-5.134, 6.387, -13.604], [1.122, 5.503, -13.496], [-4.769, 4.779, -11.344], [-4.752, 11.632, -11.217], [1.633, 4.264, -10.987], [-2.559, 10.014, -10.907], [-2.311, 1.899, -9.544], [-6.972, 8.44, -9.348], [0.441, 6.415, -9.339], [-2.182, 7.906, -9.195], [-4.729, 6.693, -9.093], [-0.05, 0.345, -9.019], [-4.674, 4.89, -6.928], [-4.595, 11.504, -6.952], [-0.022, 4.906, -6.966], [-2.316, 9.77, -6.993], [-6.938, 9.898, -6.904], [-2.353, 3.191, -7.055], [-2.32, 8.201, -4.639], [-6.959, 8.201, -4.639], [-2.32, 1.64, -4.639], [-4.639, 6.561, -4.639], [-9.278, 6.561, -4.639], [0.0, 6.561, -4.639], [-4.639, 4.92, -2.32], [-4.639, 11.481, -2.32], [0.0, 4.92, -2.32], [-2.32, 9.841, -2.32], [-6.959, 9.841, -2.32], [-2.32, 3.28, -2.32], [-2.32, 8.201, 0.0], [-6.959, 8.201, 0.0], [-2.32, 1.64, 0.0], [-4.639, 6.561, 0.0], [-9.278, 6.561, 0.0], [0.0, 6.561, 0.0], [-4.639, 4.92, 2.32], [-4.639, 11.481, 2.32], [0.0, 4.92, 2.32], [-2.32, 9.841, 2.32], [-6.959, 9.841, 2.32], [-2.32, 3.28, 2.32], [-2.32, 8.201, 4.639], [-6.959, 8.201, 4.639], [-2.32, 1.64, 4.639], [-4.639, 6.561, 4.639], [-9.278, 6.561, 4.639], [0.0, 6.561, 4.639], [-4.628, 5.157, 7.01], [-4.616, 11.439, 6.951], [-0.001, 5.024, 7.097], [-2.109, 9.899, 6.873], [-7.025, 10.012, 6.711], [-2.412, 3.525, 6.727], [-0.606, 8.685, 9.365], [3.815, 5.544, 9.545], [0.644, 5.929, 9.785], [-1.96, 2.038, 10.072], [-6.63, 5.461, 10.12], [1.748, 2.519, 10.114], [-3.868, 9.283, 10.13], [-2.782, 5.728, 10.148], [-1.684, 9.789, 11.514], [-4.015, 11.456, 11.745], [0.615, 8.169, 11.734], [2.904, 6.564, 11.795], [-4.758, 5.439, 11.855], [-0.151, 2.196, 11.885], [-2.47, 3.824, 11.888], [1.362, 4.399, 11.907], [-7.162, 7.156, 11.927], [-3.226, 7.594, 11.919], [-5.651, 9.323, 11.939], [-0.941, 5.998, 11.991], [-6.726, 5.14, 13.673], [-4.436, 3.535, 13.68], [0.191, 0.269, 13.693], [1.024, 6.318, 13.706], [-2.129, 1.897, 13.706], [3.293, 4.683, 13.705], [-1.308, 7.944, 13.698], [-3.614, 9.58, 13.682], [-0.545, 4.096, 13.745], [-5.186, 7.36, 13.722], [-2.881, 5.72, 13.784], [1.726, 2.497, 13.794], [-3.275, 7.678, 15.548], [-0.918, 6.018, 15.568], [1.351, 4.419, 15.586], [-5.536, 9.278, 15.534], [-4.822, 5.456, 15.536], [-2.477, 3.798, 15.578], [-0.21, 2.195, 15.582], [-7.126, 7.089, 15.512], [-1.693, 9.83, 15.55], [0.574, 8.229, 15.572], [2.949, 6.549, 15.578], [-4.049, 11.492, 15.529], [-2.883, 5.752, 17.419], [-0.561, 4.098, 17.424], [1.789, 2.446, 17.379], [-5.209, 7.38, 17.399], [-4.434, 3.557, 17.434], [-2.1, 1.907, 17.445], [0.235, 0.261, 17.41], [-6.758, 5.202, 17.417], [-1.335, 7.937, 17.432], [0.972, 6.316, 17.442], [3.326, 4.631, 17.414], [-3.631, 9.565, 17.413], [-2.515, 3.845, 19.27], [-0.144, 2.177, 19.289], [-7.12, 7.108, 19.29], [-4.808, 5.468, 19.262], [0.603, 8.204, 19.321], [2.974, 6.529, 19.273], [-4.055, 11.496, 19.281], [-1.743, 9.862, 19.308], [-0.928, 6.009, 19.301], [1.374, 4.383, 19.252], [-5.556, 9.282, 19.256], [-3.29, 7.675, 19.288]]}, "structure_relaxed_in_r2scan": {"lattice_angstrom": [[4.639, 6.561, 0.0], [-9.278, 6.561, 0.0], [0.297, -3.379, 38.675]], "species": ["Rh", "Rh", "Rh", "Rh", "Rh", "Rh", "Rh", "Rh", "Rh", "Rh", "Rh", "Rh", "Rh", "Rh", "Rh", "Rh", "Rh", "Rh", "Rh", "Rh", "Rh", "Rh", "Rh", "Rh", "Te", "Te", "Te", "Te", "Cd", "Cd", "Cd", "Cd", "Te", "Te", "Cd", "Cd", "Te", "Te", "Cd", "Te", "Cd", "Cd", "Te", "Te", "Te", "Cd", "Cd", "Cd", "Te", "Te", "Te", "Cd", "Cd", "Cd", "Te", "Te", "Te", "Cd", "Cd", "Cd", "Te", "Te", "Te", "Cd", "Cd", "Cd", "Te", "Te", "Te", "Cd", "Cd", "Cd", "Te", "Te", "Te", "Cd", "Cd", "Cd", "Te", "Te", "Te", "Cd", "Cd", "Cd", "Te", "Cd", "Cd", "Te", "Te", "Te", "Te", "Te", "Rh", "Rh", "Rh", "Rh", "Rh", "Rh", "Rh", "Rh", "Rh", "Rh", "Rh", "Rh", "Rh", "Rh", "Rh", "Rh", "Rh", "Rh", "Rh", "Rh", "Rh", "Rh", "Rh", "Rh", "Rh", "Rh", "Rh", "Rh", "Rh", "Rh", "Rh", "Rh", "Rh", "Rh", "Rh", "Rh", "Rh", "Rh", "Rh", "Rh", "Rh", "Rh", "Rh", "Rh", "Rh", "Rh", "Rh", "Rh", "Rh", "Rh", "Rh", "Rh", "Rh", "Rh", "Rh", "Rh", "Rh", "Rh", "Rh", "Rh"], "cartesian_positions_angstrom": [[1.479, 5.84, -17.552], [-2.385, 5.263, -17.542], [-3.181, 9.099, -17.554], [-6.258, 4.758, -17.52], [-0.066, 3.631, -17.525], [-0.81, 7.459, -17.545], [-3.924, 3.077, -17.523], [-7.041, 8.556, -17.511], [-8.59, 6.373, -17.512], [-4.744, 6.928, -17.512], [-5.498, 10.763, -17.518], [-1.625, 1.462, -17.503], [-0.421, 5.552, -15.752], [-3.548, 11.004, -15.761], [-1.232, 9.383, -15.761], [-4.31, 4.992, -15.704], [1.841, 3.964, -15.721], [-6.679, 6.654, -15.624], [3.386, 6.074, -15.667], [1.053, 7.716, -15.617], [-2.78, 7.193, -15.706], [-2.012, 3.376, -15.638], [0.313, 1.727, -15.624], [-5.099, 8.841, -15.656], [-3.102, 9.131, -13.992], [-2.22, 5.382, -13.959], [-1.625, 1.462, -13.878], [-7.02, 8.75, -13.911], [-8.627, 5.931, -13.636], [-4.319, 2.935, -13.622], [-5.547, 5.818, -13.422], [1.175, 5.536, -13.567], [-4.706, 4.507, -11.155], [-4.787, 11.547, -11.175], [1.551, 4.313, -10.992], [-2.604, 9.903, -10.931], [-2.294, 1.856, -9.493], [-6.978, 8.409, -9.388], [0.379, 6.427, -9.318], [-2.236, 7.83, -9.156], [-4.798, 6.633, -9.092], [-0.032, 0.292, -9.024], [-4.683, 4.862, -6.897], [-4.597, 11.479, -6.928], [-0.007, 4.884, -6.939], [-2.328, 9.75, -7.011], [-6.935, 9.852, -6.949], [-2.344, 3.198, -7.048], [-2.32, 8.201, -4.639], [-6.959, 8.201, -4.639], [-2.32, 1.64, -4.639], [-4.639, 6.561, -4.639], [-9.278, 6.561, -4.639], [0.0, 6.561, -4.639], [-4.639, 4.92, -2.32], [-4.639, 11.481, -2.32], [0.0, 4.92, -2.32], [-2.32, 9.841, -2.32], [-6.959, 9.841, -2.32], [-2.32, 3.28, -2.32], [-2.32, 8.201, 0.0], [-6.959, 8.201, 0.0], [-2.32, 1.64, 0.0], [-4.639, 6.561, 0.0], [-9.278, 6.561, 0.0], [0.0, 6.561, 0.0], [-4.639, 4.92, 2.32], [-4.639, 11.481, 2.32], [0.0, 4.92, 2.32], [-2.32, 9.841, 2.32], [-6.959, 9.841, 2.32], [-2.32, 3.28, 2.32], [-2.32, 8.201, 4.639], [-6.959, 8.201, 4.639], [-2.32, 1.64, 4.639], [-4.639, 6.561, 4.639], [-9.278, 6.561, 4.639], [0.0, 6.561, 4.639], [-4.665, 5.184, 6.998], [-4.6, 11.426, 6.931], [-0.02, 5.008, 7.085], [-2.102, 9.812, 6.972], [-7.023, 10.043, 6.697], [-2.463, 3.57, 6.692], [-0.568, 8.714, 9.3], [3.845, 5.541, 9.534], [0.65, 5.958, 9.79], [-1.985, 2.017, 10.121], [-6.613, 5.459, 10.143], [1.759, 2.533, 10.138], [-3.849, 9.278, 10.136], [-2.76, 5.722, 10.19], [-1.676, 9.786, 11.503], [-4.018, 11.46, 11.748], [0.634, 8.143, 11.789], [2.921, 6.54, 11.787], [-4.746, 5.437, 11.882], [-0.144, 2.18, 11.89], [-2.477, 3.82, 11.915], [1.364, 4.396, 11.892], [-7.154, 7.157, 11.929], [-3.224, 7.591, 11.934], [-5.63, 9.306, 11.943], [-0.927, 5.99, 11.992], [-6.721, 5.147, 13.691], [-4.442, 3.529, 13.692], [0.212, 0.244, 13.706], [1.026, 6.277, 13.732], [-2.111, 1.879, 13.712], [3.306, 4.677, 13.715], [-1.3, 7.939, 13.708], [-3.612, 9.558, 13.698], [-0.528, 4.08, 13.762], [-5.186, 7.363, 13.746], [-2.876, 5.713, 13.781], [1.74, 2.475, 13.777], [-3.259, 7.659, 15.563], [-0.918, 6.006, 15.579], [1.374, 4.377, 15.604], [-5.558, 9.28, 15.558], [-4.82, 5.451, 15.555], [-2.46, 3.781, 15.579], [-0.195, 2.183, 15.589], [-7.131, 7.088, 15.548], [-1.694, 9.815, 15.563], [0.584, 8.214, 15.58], [2.948, 6.544, 15.584], [-4.027, 11.468, 15.546], [-2.882, 5.736, 17.422], [-0.566, 4.099, 17.438], [1.804, 2.427, 17.42], [-5.187, 7.361, 17.423], [-4.424, 3.545, 17.442], [-2.096, 1.896, 17.451], [0.23, 0.255, 17.421], [-6.749, 5.184, 17.429], [-1.334, 7.923, 17.445], [0.988, 6.29, 17.439], [3.338, 4.624, 17.425], [-3.638, 9.56, 17.429], [-2.51, 3.825, 19.298], [-0.15, 2.164, 19.294], [-7.118, 7.091, 19.301], [-4.799, 5.448, 19.288], [0.613, 8.186, 19.324], [2.959, 6.527, 19.288], [-4.04, 11.478, 19.305], [-1.731, 9.841, 19.319], [-0.924, 5.995, 19.304], [1.382, 4.374, 19.273], [-5.557, 9.279, 19.29], [-3.273, 7.65, 19.299]]}}], "notes_on_the_results": {"notes": ["in cells 1, 2 and 4 the two interfaces together are rich in the semiconductor's anions, as the search could choose among a face's endings and add atoms; a real contact with fewer to draw on could have another barrier", "at electron barriers under 0.12 eV the Fermi level is inside r²SCAN's own conduction band, whose electrons may hold the barrier up", "the search could add or remove atoms at the chemical potentials given, as if from a reservoir, and the interface energy includes what that gained; had the two crystals been their only source, with pure elements left over, the same cells would give 1.11 J/m², or less if those elements reacted in turn", "the calculated gap is 0.2 to 0.4 eV narrower than the measured one"]}, "run_times": ["structure search with the learned potential PET-MAD, 6 runs (103 to 159 atoms): 403 to 902 s each on 16 vCPUs (AMD EPYC, Intel Xeon).", "r²SCAN relaxation in our DFT code, 4 runs (105 to 159 atoms): 129 to 434 s each on 16 vCPUs (AMD EPYC).", "r²SCAN single point in our DFT code (105 atoms): 1,018 s on 16 vCPUs (Intel Xeon).", "r²SCAN single point in our DFT code, 3 runs (151 to 159 atoms): 160 to 174 s each on 60 vCPUs (AMD EPYC)."]}